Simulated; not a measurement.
{"reaction": "ZnCpCl → ZnCp + Cl", "what": "Loss of Cl from chloro(cyclopentadienyl)zinc as a radical, in the gas", "ligands": {"Cp": "cyclopentadienyl"}, "about": "Each species is calculated as one uncharged molecule in vacuum, in its lowest form found, whatever its form in a real solid, liquid or vapour. Molecules are chosen to fill series, and some have never been made.", "series": ["Loss of X from ZnCpX as a radical, in the gas", "Loss of Cl from ZnClZ as a radical, in the gas"], "method": {"program": "The DFT code, in Gaussian basis sets, with all electrons and scalar relativity (X2C).", "structures": "Shapes, conformers and spins were searched with the learned potential OrbMol-v2. The lowest few of each spin were then relaxed in PBE0-D3(BJ), which also gave the harmonic vibrations. That used x2c-TZVPPall on C and H, and the energies' basis on other atoms.", "energies": "Single points on those structures, each with a search for lower electronic states, in x2c-TZVPPall (quadruple zeta from K on) with added diffuse functions, and with no counterpoise correction. Open shells are unrestricted, and so is a singlet where that lowers it. Each species has the spin that is lowest in ωB97M-V, which is the main method. ωB97M(2) is a double hybrid.", "CCSD(T)": "On restricted Hartree–Fock orbitals, in x2c-TZVPPall, plus MP2's change on going to x2c-QZVPPall with added diffuse functions. Hf to Hg instead have cc-pwCVTZ-PP and cc-pwCVQZ-PP, with core potentials. The valence is correlated, with any shells just under it, and the rest is frozen. It isn't extrapolated to a complete basis.", "thermal_terms": "An ideal gas at 1 bar, of rigid rotors with PBE0-D3(BJ)'s unscaled harmonic vibrations. The entropy of modes under about 100 cm⁻¹ is damped by Grimme's formula. Only one conformer counts, so entropies and free energies of floppy molecules are rough. All the methods share these terms, and the spin–orbit shift.", "charges_and_bond_orders": "Intrinsic charges and spin populations come from the DFT code's own form of intrinsic atomic orbitals, and bond orders are Wiberg–Mayer indices in similar orbitals.", "spin_orbit_coupling": "Only degenerate radicals' first-order lowering is counted, from their PBE0 orbitals, or for a free atom from the DFT code's built-in PBE atom."}, "check_against_measurements": "On 36 measured main-group bond enthalpies (nearly all to H, halogens or alkyls, and none of them to Ga or In), ωB97M-V is off by a mean of 10 kJ/mol (3.1%), and passes the marks that were set beforehand. Its changes between like molecules are 18% off, and 40 of the 40 clear ones have the right sign. The other methods' mean errors are PBE0-D3(BJ) 4.7% on 39, r²SCAN-D4 5.4% on 39, ωB97M(2) 3.3%, CCSD(T) 3.3% on 38. Cases that the two ωB97M functionals were probably fitted to don't count for those.", "check_of_the_search": "Of 139 random reactions that were searched again, with 2.5 times the effort and other random starts, 0 of 263 species and 2 of 32 saddles came out over 4 kJ/mol lower. The largest fall in a barrier was 41 kJ/mol (13%). The reaction enthalpies moved by a mean of 0.1 kJ/mol (0.04%). That leaves out 1 whose repeat hadn't ended.", "products_less_reactants": {"enthalpy_at_298_K_kJ_per_mol": {"ωB97M-V": 428.0, "PBE0-D3(BJ)": 420.7, "r²SCAN-D4": 421.7, "ωB97M(2)": 423.2, "CCSD(T)": 428.3}, "agreement": "The 5 values agree on its sign. They span 8 kJ/mol, or 2% of ωB97M-V's.", "its_parts_kJ_per_mol": {"ωB97M-V electronic energy": 434.5, "spin–orbit shift": -3.7, "PBE0-D3(BJ) zero-point energy": -4.6, "heating to 298 K": 1.7}, "PBE0-D3(BJ)_entropy_at_298_K_J_per_mol_K": 132, "ωB97M-V_Gibbs_energy_at_1_bar_kJ_per_mol": {"298 K": 389, "500 K": 360, "700 K": 332}, "D3(BJ)_dispersion's_part_of_PBE0's_value_kJ_per_mol": 5.4}, "the_broken_bond_in_PBE0-D3(BJ)": {"ligand": "Cl", "distances_Å": {"Zn–Cl": 2.098}, "bond_order": 0.57, "relaxed_force_constant_N_per_m": 244, "ligand's_intrinsic_charge_e": -0.65, "ligand's_Bader_charge_e": -0.59, "electronic_energy_to_part_the_unrelaxed_fragments_kJ_per_mol": 431, "their_relaxation_afterwards_kJ_per_mol": {"the rest": -4, "the ligand": 0}}, "ceilings_on_the_rate": {"method": "A rough ceiling, as no path was searched: the equilibrium constant, times the rate at which the two products would rejoin if every collision of hard spheres 5 Å across did so, and at most kT/h. A barrier to rejoining, a change of spin or the need to line up makes the real rate lower, perhaps by powers of ten. It's the forward rate alone, in the high-pressure limit, so a small molecule at a reactor's pressure can be far slower, and a surface far faster. The rates aren't checked against measurements, and an error of 10 kJ/mol changes one 8-fold at 300 °C. The methods share their entropies, whose error can be tenfold too, and isn't in the spread.", "200 °C": {"log10_of_the_rate_per_s": {"ωB97M-V": -30.3, "PBE0-D3(BJ)": -29.5, "r²SCAN-D4": -29.6, "ωB97M(2)": -29.8, "CCSD(T)": -30.4}, "spread_across_methods_in_powers_of_ten": 0.8, "in_ωB97M-V": {"set_by": "the products' parting", "ΔH_kJ_per_mol": 428, "log10_of_the_prefactor_of_exp(−ΔH/RT)_per_s": 16.9}}, "300 °C": {"log10_of_the_rate_per_s": {"ωB97M-V": -22.1, "PBE0-D3(BJ)": -21.4, "r²SCAN-D4": -21.5, "ωB97M(2)": -21.6, "CCSD(T)": -22.1}, "spread_across_methods_in_powers_of_ten": 0.7, "in_ωB97M-V": {"set_by": "the products' parting", "ΔH_kJ_per_mol": 428, "log10_of_the_prefactor_of_exp(−ΔH/RT)_per_s": 16.9}}, "400 °C": {"log10_of_the_rate_per_s": {"ωB97M-V": -16.3, "PBE0-D3(BJ)": -15.7, "r²SCAN-D4": -15.8, "ωB97M(2)": -15.9, "CCSD(T)": -16.3}, "spread_across_methods_in_powers_of_ten": 0.6, "in_ωB97M-V": {"set_by": "the products' parting", "ΔH_kJ_per_mol": 428, "log10_of_the_prefactor_of_exp(−ΔH/RT)_per_s": 16.9}}}, "species": [{"species": "ZnCpCl", "name": "chloro(cyclopentadienyl)zinc", "formula": "C5H5ClZn", "spin": "singlet", "starts_relaxed": {"by the learned potential": 24, "by DFT, until clearly higher": 1}, "in_PBE0-D3(BJ)": {"bonds_to_the_centre": [{"ligand": "Cp", "count": 1, "binds": "by 5 of its 5 possible donor atoms", "distances_Å": {"Zn–C": [2.22, 2.221, 2.221, 2.221, 2.221]}, "sum_of_those_bonds'_orders": 0.45, "ligand's_intrinsic_charge_e": -0.85}, {"ligand": "Cl", "count": 1, "distances_Å": {"Zn–Cl": 2.098}, "bond_order": 0.57, "relaxed_force_constant_N_per_m": 244, "ligand's_intrinsic_charge_e": -0.65}], "angles_degrees": {"Cl–Zn–Cp": [180]}, "centre's_charge_e": {"intrinsic": 1.5, "Bader": 1.07}, "dipole_moment_D": 3.02, "highest_filled_level_eV": -7.2, "orbital_gap_eV": 6.37, "zero_point_energy_kJ_per_mol": 221.9, "entropy_at_298_K_J_per_mol_K": 346, "strongest_harmonic_infrared_bands_[cm⁻¹,km/mol]": [[450, 65], [817, 207], [1030, 43], [1148, 5], [1462, 2]], "atoms_Å": "Zn 0.000 0.000 0.000; C -0.228 -0.682 -2.101; C -0.999 0.497 -1.920; C -1.996 0.224 -0.946; C -1.842 -1.123 -0.526; C -0.749 -1.683 -1.239; H 0.603 -0.798 -2.779; H -0.856 1.434 -2.436; H -2.744 0.917 -0.593; H -2.451 -1.634 0.204; H -0.383 -2.694 -1.147; Cl 1.309 0.621 1.518"}}, {"species": "ZnCp", "name": "(cyclopentadienyl)zinc", "formula": "C5H5Zn", "spin": "doublet", "⟨S²⟩_in_ωB97M-V": 0.751, "starts_relaxed": {"by the learned potential": 24, "by DFT, until clearly higher": 1}, "in_PBE0-D3(BJ)": {"bonds_to_the_centre": [{"ligand": "Cp", "count": 1, "binds": "by 5 of its 5 possible donor atoms", "distances_Å": {"Zn–C": [2.291, 2.291, 2.292, 2.292, 2.292]}, "sum_of_those_bonds'_orders": 0.44, "ligand's_intrinsic_charge_e": -0.91}], "centre's_charge_e": {"intrinsic": 0.91, "Bader": 0.52}, "centre's_intrinsic_spin_population": 0.9, "dipole_moment_D": 0.23, "highest_filled_level_eV": -5.8, "orbital_gap_eV": 3.09, "zero_point_energy_kJ_per_mol": 217.3, "entropy_at_298_K_J_per_mol_K": 313, "strongest_harmonic_infrared_bands_[cm⁻¹,km/mol]": [[146, 7], [291, 29], [805, 203], [1030, 34], [1152, 5]], "atoms_Å": "Zn 0.000 0.000 0.000; C 1.897 -1.172 -0.529; C 1.621 -1.382 0.845; C 1.721 -0.133 1.508; C 2.059 0.849 0.543; C 2.167 0.207 -0.715; H 1.911 -1.930 -1.296; H 1.388 -2.328 1.308; H 1.577 0.038 2.564; H 2.217 1.899 0.736; H 2.423 0.682 -1.650"}}, {"species": "Cl", "name": "chlorine atom", "formula": "Cl", "smiles": "[Cl]", "spin": "doublet", "⟨S²⟩_in_ωB97M-V": 0.752}], "run_times": ["search over shapes, conformers and spins, with the learned potential OrbMol-v2, 2 runs (11 to 12 atoms): 25 to 53 s each on 4 vCPUs (AMD EPYC, Intel Xeon).", "PBE0-D3(BJ) relaxations and vibrations, in the DFT code (12 atoms): 129 s on 8 vCPUs (AMD EPYC).", "single points in four functionals, with PBE0's charges and bond orders, in the DFT code (12 atoms): 108 s on 8 vCPUs (AMD EPYC).", "PBE0-D3(BJ) relaxations and vibrations, in the DFT code, 2 runs (1 to 11 atoms): 5 to 157 s each on 4 vCPUs (AMD EPYC, Intel Xeon).", "single points in four functionals, with PBE0's charges and bond orders, in the DFT code, 2 runs (1 to 11 atoms): 7 to 103 s each on 4 vCPUs (AMD EPYC, Intel Xeon).", "CCSD(T) in a triple-zeta basis, and MP2 in a quadruple-zeta one, in the DFT code, 2 runs (11 to 12 atoms): 171 to 620 s each on 16 vCPUs (AMD EPYC, Intel Xeon).", "CCSD(T) in a triple-zeta basis, and MP2 in a quadruple-zeta one, in the DFT code (1 atoms): 4 s on 4 vCPUs (AMD EPYC).", "PBE0-D3(BJ) single points of the two unrelaxed fragments, in the DFT code (11 atoms): 8 s on 4 vCPUs (AMD EPYC)."]}